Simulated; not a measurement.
{"formula": "K2PbSc2O6", "space_group": "C2/m", "property": "spin–orbit splittings at the band edges", "method": {"name": "r²SCAN with spin–orbit coupling", "program": "dft", "known_error": "In our tests on 11 semiconductors with no atom heavier than tellurium, r²SCAN's split-off energies were typically 5% under the measured ones (in Carrier and Wei, arXiv:cond-mat/0403409), while its gaps are usually too narrow, and its spin splittings have had only one test against measurement (Sakano et al., arXiv:1205.3005)."}, "notes": ["The bands, and so the gap, were made self-consistent with spin–orbit coupling, with no atom moved.", "The crystal has an inversion, which with time reversal keeps every level twofold, so no band's spins are split.", "Coordinates of k are in the reciprocal axes of the conventional cell.", "The remaining notes are on the crystal's structure and ground state.", "The gap in r²SCAN is typically 20 to 30% too narrow, by our tests."], "values": {"r²SCAN_gap_without_the_coupling_eV": 2.91, "r²SCAN_gap_with_the_coupling_eV": 2.92, "valence_top_at": "zone-boundary point k = (0.5, 0.5, −0.5)", "conduction_bottom_at": "Γ", "valence_spin_splitting_meV": 0, "valence_spin_splitting_coefficient_α_eV_Å": 0, "conduction_spin_splitting_meV": 0, "conduction_spin_splitting_coefficient_α_eV_Å": 0}, "structure": {"cell": {"a": 5.591, "b": 9.716, "c": 6.55, "beta": 106.59}, "sites": [["K", "4g", 0, 0.1676, 0], ["Pb", "2c", 0, 0, 0.5], ["Sc", "4h", 0, 0.3338, 0.5], ["O", "4i", 0.2781, 0, 0.3265], ["O", "8j", 0.2267, 0.1734, 0.674]], "relaxed_in": "r²SCAN", "starting_structure": "a calculated one from the Alexandria database"}, "ground_state": {"method": "r²SCAN", "program": "dft", "energy_above_hull_meV_per_atom": 34, "magnetic_order": "none"}, "notes_on_the_results": {"notes": ["Without the coupling, neither edge is a threefold level that lies clear of the other bands, so no split-off energy is given."]}, "run_times": {"this_property": ["r²SCAN+SOC single point with band energies (11 atoms, 4×4×4 k-mesh, with a search for the band edges over many further k-points): 19 s on 16 vCPUs (Intel Xeon)."]}}